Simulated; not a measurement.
{"formula": "K2RhPu3O12", "space_group": "P1", "property": "Bader charges", "method": {"name": "r²SCAN+U (U = 1 eV on Pu), with Bader's analysis of the density", "program": "our DFT code", "known_error": "In our tests on over 100 crystals, our DFT code's and VASP's mean charges of an element differed by 0.01 e in the median, and by about 0.3 e at most, in perchlorates, where our DFT code's match a calculation with all the electrons."}, "notes": ["Sites are numbered by element in the order of the structure's list, and are given only where an element's atoms differ by 0.05 e or more.", "A Bader charge is not an oxidation state: in a salt it's usually smaller, and in an alloy it also counts how the atoms share the space.", "Our own script averages the atoms' charges, and gives any maximum of the density on a bond between two like atoms of a non-metal or metalloid to those atoms.", "The values leave out spin–orbit coupling.", "The remaining notes are on the crystal's structure and ground state.", "With spin–orbit coupling a gap in r²SCAN+U is usually too narrow, so it needn't be nearer the real one than the gap without.", "r²SCAN+U can choose the wrong magnetic order, or give one to a crystal that really has none.", "With a U, an order of the f orbitals can distort a crystal far more than it really does."], "caution": "The crystal's structure or ground state is in some doubt; see the notes after the results.", "values": {"mean_charges_e": {"K": 0.91, "Rh": 1.62, "Pu": 2.71, "O": -0.96}, "charges_of_unlike_sites_e": {"Pu1": 2.6, "Pu2": 2.77, "Pu3": 2.76, "O1": -0.96, "O2": -1.05, "O3": -0.94, "O4": -0.91, "O5": -1.03, "O6": -0.96, "O7": -0.94, "O8": -0.89, "O9": -1.01, "O10": -1.03, "O11": -0.91, "O12": -0.95}, "mean_basin_volumes_Å3": {"K": 21.8, "Rh": 11.3, "Pu": 14.1, "O": 15.6}}, "structure": {"cell": {"a": 7.313, "b": 7.421, "c": 7.52, "alpha": 63.34, "beta": 63.87, "gamma": 64.94}, "sites": [["K", "1a", 0, 0, 0], ["K", "1a", 0.3686, 0.3593, 0.1501], ["Rh", "1a", 0.8246, 0.5467, 0.5682], ["Pu", "1a", 0.3249, 0.5503, 0.568], ["Pu", "1a", 0.8218, 0.0472, 0.568], ["Pu", "1a", 0.8229, 0.5479, 0.0677], ["O", "1a", 0.1147, 0.8968, 0.5086], ["O", "1a", 0.1308, 0.493, 0.9035], ["O", "1a", 0.137, 0.488, 0.5024], ["O", "1a", 0.5124, 0.6043, 0.6396], ["O", "1a", 0.5171, 0.594, 0.2328], ["O", "1a", 0.5304, 0.2016, 0.6255], ["O", "1a", 0.7652, 0.4797, 0.8726], ["O", "1a", 0.7695, 0.8505, 0.5018], ["O", "1a", 0.7769, 0.8566, 0.8971], ["O", "1a", 0.8764, 0.238, 0.2383], ["O", "1a", 0.8825, 0.2429, 0.6308], ["O", "1a", 0.8911, 0.6054, 0.2638]], "relaxed_in": "r²SCAN+U (U = 1 eV on Pu)", "starting_structure": "a calculated one from the Alexandria database"}, "ground_state": {"method": "r²SCAN+U", "program": "our DFT code", "energy_above_hull_meV_per_atom": 166, "magnetic_order": "ferromagnetic"}, "notes_on_the_results": {"notes": ["The basins leave out 9% of the cell, where the density is under 0.001 electrons per bohr³.", "The remaining notes are on the crystal's structure and ground state.", "The crystal's relaxation began in space group R-3m with 18 atoms in the primitive cell, and didn't keep that symmetry.", "The ground state's moments on plutonium are the spins alone, without the orbital moments that spin–orbit coupling brings. The real moments on plutonium, and their order, may be quite different, or they may vanish."]}, "run_times": {"this_property": ["Our DFT code, r²SCAN+U single point with Bader charges (36 atoms, 108 k-points, spin-polarised): 9.2 min on 16 vCPUs (AMD EPYC)."]}}